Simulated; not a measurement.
{"formula": "CsRb2PdF5", "space_group": "P4/mbm", "property": "Seebeck coefficient against doping and temperature", "of": {"carriers": "holes"}, "method": {"name": "Boltzmann equation at a constant relaxation time, on r²SCAN's bands with spin–orbit coupling", "program": "The DFT code and BoltzTraP2 26.3.1", "known_error": "In our only tests with gaps over 1 eV in r²SCAN, on three oxides and TiCoSb, whose gaps reach 2.2 eV, it fell short of all 14 measured coefficients, typically by a third."}, "notes": ["BoltzTraP2 interpolated the bands from 20 k-points that symmetry leaves distinct, and misses further points near the edges by about 1 meV.", "Each mass is that of one parabolic band with as many holes and the same conductivity or Seebeck coefficient.", "The values without an axis are for grains of all orientations side by side.", "While one sign of carrier conducts, the coefficient depends on how the relaxation time changes with energy, and not on its length. The second set of values has scattering in proportion to the density of states, which in doped crystals missed measurements by more, nearly always falling short, and sometimes had the wrong sign.", "Doping only moves the Fermi level in the static crystal's bands, which is crude at 10²¹ per cm³. Phonon drag and polarons are left out, and whether the crystal can be so doped or so heated isn't calculated.", "The remaining notes are on the crystal's structure and ground state.", "In our tests on compounds of Rh, Ir, Pd, Pt or Au with oxygen or a halogen, the gap in r²SCAN was typically 30 to 50% narrower than HSE06's, which may itself be too wide."], "caution": "Some of these results are doubtful; see the notes after them.", "structure": {"cell": {"a": 7.552, "c": 6.399}, "sites": [["Cs", "2a", 0, 0, 0], ["Rb", "4h", 0.1749, 0.6749, 0.5], ["Pd", "2d", 0, 0.5, 0], ["F", "2b", 0, 0, 0.5], ["F", "8k", 0.3697, 0.8697, 0.2163]], "relaxed_in": "r²SCAN", "starting_structure": "a calculated one from the Materials Project"}, "values": {"net_doping_per_cm3": [1e+18, 1e+19, 1e+20, 1e+21], "seebeck_coefficient_microvolt_per_K": {"300 K": [826, 628, 429, 228], "600 K": [876, 678, 480, 281], "900 K": [895, 700, 502, 303]}, "seebeck_coefficient_with_scattering_by_density_of_states_microvolt_per_K": {"300 K": [851, 652, 454, 259], "600 K": [916, 719, 520, 322], "900 K": [935, 743, 546, 347]}, "seebeck_coefficient_by_axis_microvolt_per_K": {"a": {"300 K": [834, 636, 437, 238], "600 K": [888, 691, 492, 294], "900 K": [902, 707, 509, 309]}, "c": {"300 K": [809, 611, 412, 208], "600 K": [841, 643, 444, 244], "900 K": [872, 678, 480, 282]}}, "conductivity_over_relaxation_time_1e18_per_ohm_m_s": {"300 K": [0.00012, 0.0012, 0.012, 0.11], "600 K": [7.5e-05, 0.00075, 0.0075, 0.073], "900 K": [6.1e-05, 0.00061, 0.0061, 0.059]}, "conductivity_over_relaxation_time_by_axis_1e18_per_ohm_m_s": {"a": {"300 K": [0.00012, 0.0012, 0.012, 0.11], "600 K": [8.3e-05, 0.00083, 0.0083, 0.081], "900 K": [7e-05, 0.0007, 0.007, 0.069]}, "c": {"300 K": [0.00012, 0.0012, 0.012, 0.11], "600 K": [6e-05, 0.0006, 0.0059, 0.056], "900 K": [4.2e-05, 0.00042, 0.0042, 0.04]}}, "fermi_level_below_the_valence_band_top_eV": {"300 K": [-0.23, -0.17, -0.11, -0.04], "600 K": [-0.47, -0.35, -0.23, -0.11], "900 K": [-0.73, -0.55, -0.37, -0.19]}, "conductivity_mass_in_electron_masses": {"300 K": [240, 240, 240, 260], "600 K": [370, 370, 370, 390], "900 K": [460, 460, 460, 470]}, "seebeck_mass_in_electron_masses": {"300 K": [13, 13, 13, 12], "600 K": [9.7, 9.7, 9.7, 9.4], "900 K": [7.5, 7.7, 7.7, 7.5]}, "highest_power_factor_over_relaxation_time_1e10_W_per_m_K2_s": {"300 K": 0.56, "600 K": 0.57, "900 K": 0.55}, "doping_at_that_power_factor_per_cm3": {"300 K": 1e+21, "600 K": 1e+21, "900 K": 1e+21}, "seebeck_coefficient_at_that_power_factor_microvolt_per_K": {"300 K": 228, "600 K": 281, "900 K": 303}, "gap_of_these_bands_eV": 2.67}, "ground_state": {"method": "r²SCAN", "program": "dft", "energy_above_hull_meV_per_atom": 0, "magnetic_order": "none"}, "notes_on_the_results": {"notes": ["The holes are so heavy that they may hop rather than move in bands, which the calculation assumes.", "The bands have a gap of 2.67 eV, against a gap of 2.79 eV without spin–orbit coupling.", "Within 0.3 eV of their top, the valence bands have maxima at A (one valley, shared by 2 bands, 0.01 eV lower), at A (one valley, shared by 2 bands, 0.09 eV lower) and at A (one valley, shared by 2 bands, 0.27 eV lower). Valleys with a barrier of under 15 meV between them count as one.", "The highest power factor is sought among the dopings of 10¹⁷ to 10²¹ per cm³ that give the coefficient the carriers' own sign, and leave the Fermi level within 0.5 eV of the gap. At 300, 600 and 900 K it is still rising at one of those limits."]}, "run_times": {"this_property": ["r²SCAN+SOC single point with band energies, 2 runs (18 atoms, 36 k-points): 19 s (bands at 20 k-points) and 23 s (bands at 28 k-points) on 16 vCPUs (Intel Xeon).", "BoltzTraP2, band interpolation and Boltzmann transport (18 atoms, 16 bands, 20 irreducible k-points): 5 s on 4 vCPUs (AMD EPYC).", "BoltzTraP2, band interpolation and search for valleys (18 atoms, 16 bands, 20 irreducible k-points): 3 s on 4 vCPUs (AMD EPYC).", "Together these used 12 vCPU-minutes."]}}